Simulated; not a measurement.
{"material": "Pt5HgP", "space_group": "P4/mmm (123)", "method": "Plane-wave PAW DFT in our DFT code, on a perfect, fully ordered crystal, which may really be disordered, or stable only at another pressure or temperature. The main method, r²SCAN, relaxed it at 0 K within its space group, and searched its primitive cell for a lower electronic or magnetic state. Its Fermi surface is in r²SCAN, PBEsol, LAK (the meta-GGA of Lebeda, Aschebrock and Kümmel), HSE06 and r²SCAN with spin–orbit coupling, all from that structure and any moments, with no further search. Spin–orbit coupling is left out unless it's named. The interpolated bands were cut into sheets at a row of energies, for a thermal mean at 295 K, and Chambers's formula was summed over the electrons' semiclassical orbits on them, without magnetic breakdown. Except in any section on phonons, the scattering isn't calculated. Every state is assumed to have either the same mean free path λ or the same relaxation time, whose size then cancels from the weak-field Hall coefficient. In r²SCAN the sheets are the program's coarser ones, since the run with the usual ones failed. The Hall tensors for assumed scattering in r²SCAN, at 295 K, and any bands' parts of them, come instead from further runs, in which our own code summed the weak-field limit of Chambers's formula over the sheets' triangles, with no orbits. Those sheets were cut at the usual accuracy, though in r²SCAN without the program's optional refinement.", "definitions": "The Hall tensor R is that of E = (R B) × J, and is negative for electrons. Its mean is a third of its trace. The Hall density is 1/|eR|, from that mean, and counts the carriers only for a single round pocket. ρλ is the resistivity times an equal path, and its mean is that of the mean conductivity. The Hall mobility is the size of the mean R over the mean resistivity, so in an anisotropic metal it mixes directions. It's left out where the anisotropy is extreme, or puts it above the mobility for every choice of axes. The ballistic conductance is per area of the named plane. x lies along a, y in the plane of a and b, and z at right angles to both.", "tests": "Our tests, as shares of a Hall tensor's largest component (or of 0.5e-10 m³/C, if that is more), for assumed scattering: in the main method, finer meshes and sheets moved about 4,000 metals' tensors at 0 K by a median 0.3%, about one in 100 by over 10%, and the worst by 56%. Our own sum over the triangles stands in for the orbits where the usual sheets failed, where ρλ differs over tenfold between directions, or where the tensors at 0 and 295 K lie very far apart. In PBEsol, VASP with BoltzTraP2 repeated 131 cells of up to 8 atoms within a median 2.5% for equal paths and 5% for equal times, though a tenth were over about 20% off, and the worst 73%. The finer settings moved the mean transverse magnetoresistance at 100 T nm by a median 0.3% of itself and up to 20%, where it's over 0.001%. HSE06's k-mesh is twice as coarse as the others', and neither it nor the phonons' meshes were tested.", "lab_check": "Our Hall coefficients missed their lab check, which was fixed beforehand for equal paths. In 15 nonmagnetic compounds at room temperature, two of them silicides and none an aluminide, the main method's differed from the measured ones by a median 59%, with one sign wrong, and 5 of 14 elements' signs were wrong too. For equal times the compounds' differed by 57%, with no sign wrong. With the phonons' own scattering they differed by 39%, with no sign wrong, in the 14 that gave a value. Most of the measurements are of films or were read off figures, and three doubtful ones were left out. Other studies of three of our worst misses, which we looked for only afterwards, differ from those used by up to tenfold and lie nearer to ours, so these figures may overstate our errors up to twofold.", "series": ["Crystals in P4/mmm with 1 P, 1+4 Pt and 1 X in the primitive cell: Hall coefficients"], "doubts": ["Some of these results are doubtful; see the notes after them."], "with_the_phonons'_scattering": "Its phonons weren't calculated, so its stability is unchecked too.", "Hall_coefficient_at_295_K_for_assumed_scattering_1e-10_m3_C": {"r²SCAN": {"equal_mean_free_paths": {"field along a": 4.55, "field along c": 2.39, "mean": 3.83}, "equal_relaxation_times": {"field along a": 1.02, "field along c": -0.668, "mean": 0.455}}, "PBEsol": {"equal_mean_free_paths": {"field along a": 5.04, "field along c": 1.98, "mean": 4.02}, "equal_relaxation_times": {"field along a": 1.76, "field along c": -1.04, "mean": 0.826}}, "LAK": {"equal_mean_free_paths": {"field along a": 4.14, "field along c": 2.72, "mean": 3.67}, "equal_relaxation_times": {"field along a": 0.381, "field along c": -0.277, "mean": 0.162}}, "HSE06": {"equal_mean_free_paths": {"field along a": 3.32, "field along c": 2.74, "mean": 3.13}, "equal_relaxation_times": {"field along a": 0.216, "field along c": -0.14, "mean": 0.097}}, "r²SCAN with spin–orbit coupling": {"equal_mean_free_paths": {"field along a": 5.25, "field along c": 2.73, "mean": 4.41}, "equal_relaxation_times": {"field along a": 2.14, "field along c": -1.23, "mean": 1.02}}}, "its_mean_for_equal_paths": {"sign": "All 5 methods with a value have it positive, though they share that assumption.", "range_across_methods_1e-10_m3_C": 1.28, "as_percent_of_their_mean_size": 34.0}, "from_that_mean": {"r²SCAN": {"sign": "as of holes", "Hall_density_1e22_per_cm3": 1.63, "Hall_density_per_atom": 0.259, "Hall_mobility_for_each_nm_of_path_cm2_V_s": 2.47}, "PBEsol": {"sign": "as of holes", "Hall_density_1e22_per_cm3": 1.55, "Hall_density_per_atom": 0.247, "Hall_mobility_for_each_nm_of_path_cm2_V_s": 2.66}, "LAK": {"sign": "as of holes", "Hall_density_1e22_per_cm3": 1.7, "Hall_density_per_atom": 0.271, "Hall_mobility_for_each_nm_of_path_cm2_V_s": 2.29}, "HSE06": {"sign": "as of holes", "Hall_density_1e22_per_cm3": 1.99, "Hall_density_per_atom": 0.317, "Hall_mobility_for_each_nm_of_path_cm2_V_s": 1.88}, "r²SCAN with spin–orbit coupling": {"sign": "as of holes", "Hall_density_1e22_per_cm3": 1.42, "Hall_density_per_atom": 0.225, "Hall_mobility_for_each_nm_of_path_cm2_V_s": 2.56}}, "by_band_in_r²SCAN_for_equal_paths": {"about": "The bands near the Fermi level, upwards in energy, but for those with next to no part. Two that a screw axis sticks together on a face of the zone count as one.", "bands": [{"percent_of_the_conductivity": 0.7, "part_of_the_mean_Hall_coefficient_1e-10_m3_C": 0.155}, {"percent_of_the_conductivity": 8.5, "part_of_the_mean_Hall_coefficient_1e-10_m3_C": 0.763}, {"percent_of_the_conductivity": 21.1, "part_of_the_mean_Hall_coefficient_1e-10_m3_C": 2.08}, {"percent_of_the_conductivity": 67.3, "part_of_the_mean_Hall_coefficient_1e-10_m3_C": 1.79}, {"percent_of_the_conductivity": 2.4, "part_of_the_mean_Hall_coefficient_1e-10_m3_C": -0.955}]}, "magnetoresistance": {"about": "The rise of the resistivity in a field, in % and to no finer than 0.001, for equal paths. It depends only on the field times the path. A mean is over fields and currents along x, y and z. These values have no lab check.", "transverse_mean": {"r²SCAN": {"100 T nm": 1.9, "1000 T nm": 41.0}, "PBEsol": {"100 T nm": 1.8, "1000 T nm": 40.0}, "LAK": {"100 T nm": 1.9, "1000 T nm": 40.0}, "HSE06": {"100 T nm": 1.8, "1000 T nm": 36.0}, "r²SCAN with spin–orbit coupling": {"100 T nm": 1.3, "1000 T nm": 34.0}}, "longitudinal_mean": {"r²SCAN": {"100 T nm": 0.59, "1000 T nm": 13.0}, "PBEsol": {"100 T nm": 0.55, "1000 T nm": 13.0}, "LAK": {"100 T nm": 0.65, "1000 T nm": 13.0}, "HSE06": {"100 T nm": 0.66, "1000 T nm": 13.0}, "r²SCAN with spin–orbit coupling": {"100 T nm": 0.35, "1000 T nm": 11.0}}, "in_r²SCAN_at_100_T_nm": {"field along x": {"current along x": 0.65, "current along y": 1.5, "current along z": 3.4}, "field along y": {"current along x": 1.5, "current along y": 0.65, "current along z": 3.4}, "field along z": {"current along x": 0.88, "current along y": 0.88, "current along z": 0.47}}}, "Fermi_surface": {"r²SCAN": {"rho_lambda_1e-16_ohm_m2": {"along a": 15.1, "along c": 16.5, "mean": 15.5}, "mean_speed_1e5_m_s": 6.15, "ballistic_conductance_1e15_S_m2": {"(001)": 0.438, "(100)": 0.486, "(110)": 0.48, "(101)": 0.487, "(111)": 0.488}}, "PBEsol": {"rho_lambda_1e-16_ohm_m2": {"along a": 15.0, "along c": 15.3, "mean": 15.1}, "mean_speed_1e5_m_s": 5.67, "ballistic_conductance_1e15_S_m2": {"(001)": 0.462, "(100)": 0.49, "(110)": 0.487, "(101)": 0.498, "(111)": 0.498}}, "LAK": {"rho_lambda_1e-16_ohm_m2": {"along a": 15.2, "along c": 17.8, "mean": 16.0}, "mean_speed_1e5_m_s": 6.5, "ballistic_conductance_1e15_S_m2": {"(001)": 0.412, "(100)": 0.48, "(110)": 0.472, "(101)": 0.478, "(111)": 0.478}}, "HSE06": {"rho_lambda_1e-16_ohm_m2": {"along a": 15.7, "along c": 19.0, "mean": 16.7}, "mean_speed_1e5_m_s": 7.72, "ballistic_conductance_1e15_S_m2": {"(001)": 0.386, "(100)": 0.463, "(110)": 0.454, "(101)": 0.459, "(111)": 0.46}}, "r²SCAN with spin–orbit coupling": {"rho_lambda_1e-16_ohm_m2": {"along a": 16.3, "along c": 19.5, "mean": 17.3}, "mean_speed_1e5_m_s": 5.35, "ballistic_conductance_1e15_S_m2": {"(001)": 0.375, "(100)": 0.445, "(110)": 0.443, "(101)": 0.441, "(111)": 0.446}}}, "at_0_K": {"Hall_coefficient_1e-10_m3_C": {"r²SCAN": {"equal_mean_free_paths": {"field along a": 5.11, "field along c": 2.58, "mean": 4.27}, "equal_relaxation_times": {"field along a": 1.11, "field along c": -0.749, "mean": 0.494}}}, "largest_change_of_a_component_with_finer_meshes_and_sheets_in_r²SCAN": {"equal_mean_free_paths": {"1e-10_m3_C": 0.01, "percent_of_the_largest_component": 0.2}, "equal_relaxation_times": {"1e-10_m3_C": 0.001, "percent_of_the_largest_component": 0.1}}}, "copper_calculated_likewise": {"Hall_coefficient_at_295_K_1e-10_m3_C": {"with_the_phonons'_scattering": {"r²SCAN": -0.399, "PBEsol": -0.389, "RPBE": -0.477}, "equal_mean_free_paths": {"r²SCAN": -0.357, "PBEsol": -0.358, "LAK": -0.35, "HSE06": -0.375}, "equal_relaxation_times": {"r²SCAN": -0.452, "PBEsol": -0.453, "LAK": -0.444, "HSE06": -0.472}}, "transverse_magnetoresistance_at_100_T_nm_percent": {"r²SCAN": 0.027, "PBEsol": 0.027, "LAK": 0.027, "HSE06": 0.028}}, "structure_in_r²SCAN": {"conventional_cell": {"lengths_A": [3.9358, 3.9358, 7.1913], "angles_deg": [90.0, 90.0, 90.0]}, "primitive_vectors_A": [[3.9358, 0.0, 0.0], [0.0, 3.9358, 0.0], [0.0, 0.0, 7.1913]], "fractional_sites": [["Pt", 0.0, 0.0, 0.0], ["Pt", 0.0, 0.5, 0.3027], ["Pt", 0.5, 0.0, 0.3027], ["Pt", 0.0, 0.5, 0.6973], ["Pt", 0.5, 0.0, 0.6973], ["Hg", 0.5, 0.5, 0.0], ["P", 0.0, 0.0, 0.5]]}, "notes_on_the_results": {"doubts": ["In HSE06 the program warned of a possible lower state, with a gap or unpaired spins, though true metals can get that warning too. None was searched for.", "For a field along at least one axis, the Hall coefficient's sign depends on the scattering."]}, "run_times": ["r²SCAN relaxation of the crystal, with a search for lower electronic states, in our DFT code (7 atoms): 130 s on 32 vCPUs (AMD EPYC 9755).", "r²SCAN Fermi sheets at 295 K, with their orbits in a magnetic field, in our DFT code, in which at least one calculation stopped for want of memory: 93 s on 16 vCPUs (Intel Xeon).", "r²SCAN Fermi sheets at 295 K, with their orbits in a magnetic field, in our DFT code (7 atoms): 79 s on 16 vCPUs (Intel Xeon).", "r²SCAN Fermi sheets at 0 K, with their orbits in a magnetic field, in our DFT code, 2 runs (7 atoms): 43 to 105 s each on 16 vCPUs (Intel Xeon).", "PBEsol Fermi sheets at 295 K, with their orbits in a magnetic field, in our DFT code (7 atoms): 448 s on 16 vCPUs (Intel Xeon).", "LAK Fermi sheets at 295 K, with their orbits in a magnetic field, in our DFT code (7 atoms): 252 s on 16 vCPUs (Intel Xeon).", "HSE06 Fermi sheets at 295 K, with their orbits in a magnetic field, in our DFT code (7 atoms): 153 s on 16 vCPUs (AMD EPYC).", "r²SCAN with spin–orbit coupling Fermi sheets at 295 K, with their orbits in a magnetic field, in our DFT code (7 atoms): 285 s on 16 vCPUs (Intel Xeon).", "r²SCAN Fermi sheets at 295 K, for the sum over their triangles, in our DFT code (7 atoms): 62 s on 16 vCPUs (Intel Xeon)."]}